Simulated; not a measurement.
{"formula": "CaPtAuIn2", "space_group": "P4/nmm", "property": "relaxed structure and formation energy", "method": {"name": "r²SCAN", "program": "our DFT code", "known_error": "On alloys and other crystals with few anions or none in our tests, it missed measured formation enthalpies by 0.05 eV per atom and volumes by 1.5% on average. Its competing phases and elements may have used any of our builds. Put on one zero, their energies agreed within 0.13 meV per atom in nine of ten, but about one magnetic run in fifty ended in another state."}, "notes": ["The values with spin–orbit coupling rest on a further run, with no atom moved. All the others leave it out. In our tests on six compounds, our DFT code and VASP differed by 0.01 eV per atom on average in the coupling's effect on the formation energy.", "The hull is built from a list of measured and predicted phases of these elements, in the same method. Most of those were relaxed by a learned potential and then loosely by DFT, which in a few left the potential's cell as it was.", "In our tests the cohesive energies of 22 transition metals missed by 0.4 eV per atom on average, and a compound carries its elements' errors in proportion.", "The states at the Fermi level are averaged over about 0.1 eV.", "A label such as In1 counts that element's sites, in the structure's order.", "The formation energy is relative to fcc Ca, fcc Pt, fcc Au and tetragonal In.", "Our list of phases has no other structure of this formula, so none was compared."], "values": {"formation_energy_eV_per_atom": -0.661, "energy_above_hull_meV_per_atom": 80, "cohesive_energy_eV_per_atom": 3.86, "band_gap_eV": 0.0, "states_at_fermi_level_per_eV_per_atom": 0.47, "unenhanced_sommerfeld_coefficient_mJ_per_K2_per_mol_of_atoms": 1.12, "density_g_per_cm3": 9.55, "volume_Å3_per_atom": 23.0, "magnetic_order": "none", "formation_energy_with_spin_orbit_eV_per_atom": -0.649, "band_gap_with_spin_orbit_eV": 0.0, "states_at_fermi_level_with_spin_orbit_per_eV_per_atom": 0.47, "dimensions_of_bonding": 3, "is_polar": false, "nearest_neighbours_Å": {"Pt–In": 2.61, "Au–In": 2.75, "Ca–Pt": 3.37}, "neighbours": {"Ca": "4 Pt at 3.37 Å, 8 In (4 at 3.45 and 4 at 3.56 Å) and 4 Au at 3.75 Å", "Pt": "5 In (1 at 2.61 and 4 at 2.73 Å) and 4 Ca at 3.37 Å", "Au": "4 In at 2.75 Å, 4 Au at 3.15 Å and 4 Ca at 3.75 Å [distorted cuboctahedron]", "In1": "4 Pt at 2.73 Å, 4 In at 3.15 Å and 4 Ca at 3.56 Å [distorted cuboctahedron]", "In2": "1 Pt at 2.61 Å, 4 Au at 2.75 Å and 4 Ca at 3.45 Å"}, "lowest_mixture_of_other_formulas": [{"formula": "CaPtIn2", "space_group": "Cmcm", "share_of_atoms": 0.4, "formation_energy_eV_per_atom": -0.824, "structure_is_from": "the Materials Project"}, {"formula": "CaAu2", "space_group": "Imma", "share_of_atoms": 0.3, "formation_energy_eV_per_atom": -0.763, "structure_is_from": "the Materials Project"}, {"formula": "PtIn2", "space_group": "Fm-3m", "share_of_atoms": 0.3, "formation_energy_eV_per_atom": -0.608, "structure_is_from": "the Materials Project"}], "energy_above_that_mixture_meV_per_atom": 80}, "structure": {"origin_choice": 2, "cell": {"a": 4.452, "c": 11.607}, "sites": [["Ca", "2c", 0.25, 0.25, 0.2604], ["Pt", "2c", 0.25, 0.25, 0.6359], ["Au", "2a", 0.75, 0.25, 0], ["In", "2b", 0.75, 0.25, 0.5], ["In", "2c", 0.25, 0.25, 0.8607]], "relaxed_in": "r²SCAN", "before_relaxation": {"source": "a calculated one from the Open Quantum Materials Database", "space_group": "P4/nmm", "origin_choice": 2, "cell": {"a": 4.574, "c": 11.235}, "sites": [["Ca", "2c", 0.25, 0.25, 0.252], ["Pt", "2c", 0.25, 0.25, 0.6317], ["Au", "2a", 0.75, 0.25, 0], ["In", "2b", 0.75, 0.25, 0.5], ["In", "2c", 0.25, 0.25, 0.8628]]}}, "notes_on_the_results": {"notes": ["DFT reaches this structure both by itself and after a learned potential has taken the relaxation's first steps. No distortion of lower symmetry was looked for, except any that an order of spins or orbitals brings, so the crystal may be unstable against one.", "No lower state came from starting with parallel spins."]}, "run_times": {"relaxation_and_ground_state": ["The learned potential PET-MAD, first guess at the structure, which DFT may not use (10 atoms): 18 s on 4 vCPUs (AMD EPYC).", "Our DFT code, r²SCAN single point, 6 runs (10 atoms): from 12 s (36 k-points, spin-polarised) to 41 s (384 k-points) on 4 vCPUs (Intel Xeon), summing to 2.5 min.", "Our DFT code, r²SCAN relaxation, 2 runs (10 atoms): 15 s (192 k-points, 7 steps) and 16 s (196 k-points, 6 steps) on 16 vCPUs (Intel Xeon).", "Our DFT code, r²SCAN relaxation (10 atoms, 72 k-points, 4 steps): 16 s on 4 vCPUs (Intel Xeon).", "Our DFT code, r²SCAN single point with band energies (10 atoms, 196 k-points, bands at 121 k-points): 20 s on 16 vCPUs (Intel Xeon).", "Our DFT code, r²SCAN single point with density of states (10 atoms, 147 k-points, 1,176-point k-mesh for the density of states): 12 s on 16 vCPUs (Intel Xeon).", "Our DFT code, r²SCAN+SOC single point with density of states (10 atoms, 147 k-points, 1,176-point k-mesh for the density of states): 77 s on 16 vCPUs (Intel Xeon).", "Together these used 49 vCPU-minutes."]}}